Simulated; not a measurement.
{"formula": "CuNi4S8", "space_group": "F-43m", "property": "magnetic ground state among collinear orders", "method": {"name": "r²SCAN", "program": "dft", "known_error": "On metals of V to Ni other than oxides and halides in our tests, it told rightly whether a magnet has a net moment or is an antiferromagnet in 82 of 96, made strong magnets' net moments 14% too large on average, and gave moments to 13 of 22 that have no magnetic order. Its competing phases and elements may have used any of our builds. Put on one zero, their energies agreed within 0.13 meV per atom in nine of ten, but about one magnetic run in fifty ended in another state."}, "notes": ["The moments are spins alone, and a site's is that within a sphere whose radius is about 0.4 of its atom's shortest bond.", "The polarisation is averaged over about 0.1 eV.", "Moments that are too large can reverse the polarisation's sign, as they do in iron.", "In our tests r²SCAN made most magnetic metals' net moments too large, a few by over half. A weak moment can be several times too large, and even a large one may not be real."], "caution": "Some of these results are doubtful; see the notes after them.", "values": {"magnetic_order": "ferromagnetic", "kind_of_order_is_decided_in_this_method": false, "net_moment_μB_per_formula_unit": 0.57, "magnetisation_T": 0.031, "site_moments_μB": {"Ni": 0.14}, "spin_polarisation_at_fermi_level_percent": 26, "list_of_orders": [{"order": "parallel spins", "energy_meV_per_magnetic_atom": 0}, {"order": "no moments", "energy_meV_per_magnetic_atom": 2.8}]}, "structure": {"cell": {"a": 9.47}, "sites": [["Cu", "4a", 0, 0, 0], ["Ni", "16e", 0.3774, 0.3774, 0.3774], ["S", "16e", 0.1364, 0.1364, 0.1364], ["S", "16e", 0.6138, 0.6138, 0.6138]], "relaxed_in": "r²SCAN", "starting_structure": "a calculated one from the Alexandria database"}, "ground_state": {"method": "r²SCAN", "program": "dft", "energy_above_hull_meV_per_atom": 52}, "notes_on_the_results": {"notes": ["By their coarse meshes of k-points, the list's energies can be several meV off.", "The magnetic order is undecided, since the lowest states are too close to rank with confidence. One of them has no moments, and the values are for another. DFT often gives a metal weak moments that the real one lacks, so this one's may not be real.", "This is the lowest state found from six collinear starts. The list's distances and energies, per Ni, are from rougher runs with fewer k-points, on the structure relaxed from parallel spins. With the full k-points, and relaxed only where that promised a gain, the best other state lies 0.2 meV per Ni higher."]}}